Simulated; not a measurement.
{"formula": "V2CrRu", "space_group": "P4/mmm", "property": "Bader charges", "method": {"name": "r²SCAN, with Bader's analysis of the density", "program": "our DFT code", "known_error": "In our tests on over 100 crystals, our DFT code's and VASP's mean charges of an element differed by 0.01 e in the median, and by about 0.3 e at most, in perchlorates, where our DFT code's match a calculation with all the electrons."}, "notes": ["A Bader charge is not an oxidation state: in a salt it's usually smaller, and in an alloy it also counts how the atoms share the space.", "Our own script averages the atoms' charges, and gives any maximum of the density on a bond between two like atoms of a non-metal or metalloid to those atoms.", "Electrons between the atoms, as in an electride, count as an atom's unless the density has a maximum there.", "The remaining notes are on the crystal's structure and ground state.", "r²SCAN puts the magnetic metals Cr, Fe and Co too low in energy beside many of their compounds, so one that has been made can seem unstable, most of all where that element is among its competing phases.", "r²SCAN can give a metal moments that are too large, or that the real one lacks, and can choose the wrong order."], "structure": {"cell": {"a": 4.203, "c": 2.969}, "sites": [["V", "2e", 0, 0.5, 0.5], ["Cr", "1a", 0, 0, 0], ["Ru", "1c", 0.5, 0.5, 0]], "relaxed_in": "r²SCAN", "starting_structure": "a calculated one from the Open Quantum Materials Database"}, "values": {"mean_charges_e": {"V": 0.82, "Cr": -0.1, "Ru": -1.54}, "mean_basin_volumes_Å3": {"V": 10.3, "Cr": 12.9, "Ru": 18.9}}, "ground_state": {"method": "r²SCAN", "program": "our DFT code", "energy_above_hull_meV_per_atom": 19, "magnetic_order": "ferrimagnetic"}, "run_times": {"this_property": ["Our DFT code, r²SCAN single point with Bader charges (4 atoms, 3,872 k-points, spin-polarised): 2.2 min on 4 vCPUs (Intel Xeon)."]}}